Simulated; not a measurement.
{"formula": "Pt4Cu2In2B", "space_group": "I4/mmm", "property": "Bader charges", "method": {"name": "r²SCAN, with Bader's analysis of the density", "program": "our DFT code", "known_error": "In our tests on over 100 crystals, our DFT code's and VASP's mean charges of an element differed by 0.01 e in the median, and by about 0.3 e at most, in perchlorates, where our DFT code's match a calculation with all the electrons."}, "notes": ["A Bader charge is not an oxidation state: in a salt it's usually smaller, and in an alloy it also counts how the atoms share the space.", "Our own script averages the atoms' charges, and gives any maximum of the density on a bond between two like atoms of a non-metal or metalloid to those atoms.", "Electrons between the atoms, as in an electride, count as an atom's unless the density has a maximum there.", "The values leave out spin–orbit coupling."], "structure": {"cell": {"a": 5.744, "c": 8.072}, "sites": [["Pt", "8h", 0.2545, 0.2545, 0], ["Cu", "4e", 0, 0, 0.2657], ["In", "4d", 0, 0.5, 0.25], ["B", "2a", 0, 0, 0]], "relaxed_in": "r²SCAN", "starting_structure": "a calculated one from the Alexandria database"}, "values": {"mean_charges_e": {"Pt": -0.68, "Cu": 0.26, "In": 0.94, "B": 0.32}, "mean_basin_volumes_Å3": {"Pt": 18.7, "Cu": 11.6, "In": 14.6, "B": 5.9}}, "ground_state": {"method": "r²SCAN", "program": "our DFT code", "energy_above_hull_meV_per_atom": 58, "magnetic_order": "none"}, "notes_on_the_results": {"notes": ["The remaining notes are on the crystal's structure and ground state.", "Spin–orbit coupling takes the ground state's density of states at the Fermi level from 0.40 to 0.28 per eV per atom."]}, "run_times": {"this_property": ["Our DFT code, r²SCAN single point with Bader charges (9 atoms, 9×9×9 k-mesh): 32 s on 4 vCPUs (AMD EPYC)."]}}